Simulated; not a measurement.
{"formula": "Zr2Pt2AlSb", "space_group": "I-42d", "property": "Seebeck coefficient against doping and temperature", "of": {"carriers": "electrons"}, "method": {"name": "Boltzmann equation at a constant relaxation time, on r²SCAN's bands with spin–orbit coupling", "program": "The DFT code and BoltzTraP2 26.3.1", "known_error": "In our only tests with gaps over 1 eV in r²SCAN, on three oxides and TiCoSb, whose gaps reach 2.2 eV, it fell short of all 14 measured coefficients, typically by a third."}, "notes": ["BoltzTraP2 interpolated the bands from 101 k-points that symmetry leaves distinct, and misses further points near the edges by about 2 meV.", "In an intermetallic compound of a transition metal, HSE06 can make the gap far too wide.", "Each mass is that of one parabolic band with as many electrons and the same conductivity or Seebeck coefficient. Those are of the electrons alone, and count the undoped crystal's own among them.", "The values without an axis are for grains of all orientations side by side.", "While one sign of carrier conducts, the coefficient depends on how the relaxation time changes with energy, and not on its length. The second set of values has scattering in proportion to the density of states, which in doped crystals missed measurements by more, nearly always falling short, and sometimes had the wrong sign.", "Doping only moves the Fermi level in the static crystal's bands, which is crude at 10²¹ per cm³. Phonon drag and polarons are left out, and whether the crystal can be so doped or so heated isn't calculated.", "The remaining notes are on the crystal's structure and ground state.", "In an intermetallic compound, boride, carbide or silicide of a transition metal, the gap in r²SCAN can be too wide as well as too narrow.", "With spin–orbit coupling a gap in r²SCAN is usually too narrow, so it needn't be nearer the real one than the gap without."], "caution": "Some of these results are doubtful; see the notes after them.", "values": {"net_doping_per_cm3": [1e+18, 1e+19, 1e+20, 1e+21], "seebeck_coefficient_microvolt_per_K": {"300 K": [-580, -384, -209, -63], "600 K": [-687, -489, -295, -122], "900 K": [-632, -544, -349, -167]}, "seebeck_coefficient_with_scattering_by_density_of_states_microvolt_per_K": {"300 K": [-468, -274, -118, -36], "600 K": [-600, -403, -218, -75], "900 K": [-594, -469, -277, -109]}, "seebeck_coefficient_by_axis_microvolt_per_K": {"a": {"300 K": [-581, -386, -210, -74], "600 K": [-696, -499, -305, -134], "900 K": [-634, -556, -361, -178]}, "c": {"300 K": [-578, -383, -205, -40], "600 K": [-667, -469, -273, -89], "900 K": [-626, -514, -318, -133]}}, "conductivity_over_relaxation_time_1e18_per_ohm_m_s": {"300 K": [0.024, 0.24, 2.4, 22], "600 K": [0.022, 0.22, 2.2, 20], "900 K": [0.025, 0.21, 2.0, 19]}, "conductivity_over_relaxation_time_by_axis_1e18_per_ohm_m_s": {"a": {"300 K": [0.024, 0.23, 2.3, 23], "600 K": [0.023, 0.23, 2.3, 22], "900 K": [0.027, 0.22, 2.2, 21]}, "c": {"300 K": [0.025, 0.25, 2.5, 20], "600 K": [0.022, 0.22, 2.1, 16], "900 K": [0.021, 0.18, 1.7, 14]}}, "undoped_seebeck_coefficient_microvolt_per_K": {"600 K": -285, "900 K": -284}, "undoped_seebeck_coefficient_with_scattering_by_density_of_states_microvolt_per_K": {"600 K": -486, "900 K": -375}, "undoped_seebeck_coefficient_by_axis_microvolt_per_K": {"a": {"600 K": -219, "900 K": -258}, "c": {"600 K": -448, "900 K": -360}}, "undoped_conductivity_over_relaxation_time_1e18_per_ohm_m_s": {"600 K": 0.00019, "900 K": 0.013}, "undoped_conductivity_over_relaxation_time_by_axis_1e18_per_ohm_m_s": {"a": {"600 K": 0.0002, "900 K": 0.014}, "c": {"600 K": 0.00016, "900 K": 0.01}}, "undoped_carriers_of_each_sign_per_cm3": {"600 K": 5400000000000000.0, "900 K": 4.2e+17}, "fermi_level_above_the_conduction_band_bottom_eV": {"300 K": [-0.1, -0.04, 0.03, 0.17], "600 K": [-0.27, -0.15, -0.02, 0.15], "900 K": [-0.45, -0.28, -0.1, 0.12]}, "conductivity_mass_in_electron_masses": {"300 K": [1.2, 1.2, 1.2, 1.3], "600 K": [1.3, 1.3, 1.3, 1.4], "900 K": [1.4, 1.4, 1.4, 1.5]}, "seebeck_mass_in_electron_masses": {"300 K": [1.9, 2.0, 2.2, 2.2], "600 K": [2.2, 2.2, 2.3, 2.3], "900 K": [2.3, 2.3, 2.3, 2.4]}, "highest_power_factor_over_relaxation_time_1e10_W_per_m_K2_s": {"300 K": 13, "600 K": 31, "900 K": 53}, "doping_at_that_power_factor_per_cm3": {"300 K": 3e+20, "600 K": 7e+20, "900 K": 1e+21}, "seebeck_coefficient_at_that_power_factor_microvolt_per_K": {"300 K": -134, "600 K": -149, "900 K": -167}, "gap_of_these_bands_eV": 1.11}, "structure": {"cell": {"a": 6.3, "c": 12.602}, "sites": [["Zr", "8c", 0, 0, 0.2459], ["Pt", "8d", 0.2382, 0.25, 0.125], ["Al", "4a", 0, 0, 0], ["Sb", "4b", 0, 0, 0.5]], "relaxed_in": "r²SCAN", "starting_structure": "a calculated one from the Open Quantum Materials Database"}, "ground_state": {"method": "r²SCAN", "program": "dft", "energy_above_hull_meV_per_atom": 0, "magnetic_order": "none"}, "notes_on_the_results": {"notes": ["The undoped crystal's own electrons and holes change the coefficient by 10 μV/K or more up to 10¹⁸ per cm³ at 900 K, and the second set's often at heavier doping and lower temperature too. Those values hang on the gap, and on giving electrons and holes the same relaxation time. HSE06 gives these bands a gap of 1.33 eV.", "The bands have a gap of 1.11 eV, against a gap of 1.23 eV without spin–orbit coupling.", "Within 0.3 eV of their bottom, the conduction bands have minima at Γ (one valley), at the zone-boundary point k = (0, 0, 1) (one valley, shared by 2 bands, 0.05 eV higher), at Γ (one valley, 0.29 eV higher), at the zone-boundary point k = (0, 0, 1) (one valley, shared by 2 bands, 0.29 eV higher) and further off at other points. Here k is in the reciprocal axes of the conventional cell. Valleys with a barrier of under 15 meV between them count as one.", "The undoped values hang on the gap, and the coefficient above all on the assumption that electrons and holes have the same relaxation time. At 600 K they hold only for a perfect crystal, since a real one's defects can outnumber so few carriers. At 600 K the coefficient can be tens of μV/K off, since the sums count no state over 18 kT from the Fermi level. At 300 K the gap is too wide for the sums to give them.", "The highest power factor is sought among the dopings of 10¹⁷ to 10²¹ per cm³ that give the coefficient the carriers' own sign, and leave the Fermi level within 0.5 eV of the gap. At 900 K it is still rising at one of those limits."]}, "run_times": {"this_property": ["r²SCAN+SOC single point with band energies, 3 runs (12 atoms, 36 k-points): from 10 s (bands at 20 k-points) to 39 s (bands at 32 k-points) on 16 vCPUs, summing to 72 s.", "BoltzTraP2, band interpolation and Boltzmann transport (12 atoms, 28 bands, 101 irreducible k-points): 10 s on 4 vCPUs (AMD EPYC).", "BoltzTraP2, band interpolation and search for valleys (12 atoms, 28 bands, 101 irreducible k-points): 3 s on 4 vCPUs (AMD EPYC).", "Together these used 20 vCPU-minutes."]}}